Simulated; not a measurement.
{"formula": "EuMg2FeH8", "space_group": "P-3m1", "property": "magnetic ground state among collinear orders", "method": {"name": "r²SCAN", "program": "dft", "known_error": "On compounds whose moments are Eu's in our tests, it told rightly whether a magnet has a net moment or is an antiferromagnet in 40 of 65, gave a net moment to 25 of the 51 antiferromagnets, and gave moments to all 6 that have no magnetic order. Its competing phases and elements may have used any of our builds. Put on one zero, their energies agreed within 0.13 meV per atom in nine of ten, but about one magnetic run in fifty ended in another state."}, "notes": ["The moments are spins alone, and a site's is that within a sphere whose radius is about 0.4 of its atom's shortest bond.", "The polarisation is averaged over about 0.1 eV.", "r²SCAN can make the volume of a compound of divalent Eu 5% too small.", "r²SCAN can choose the wrong magnetic order in a metal."], "caution": "Some of these results are doubtful; see the notes after them.", "structure": {"cell": {"a": 4.445, "c": 6.401}, "sites": [["Eu", "1a", 0, 0, 0], ["Mg", "2d", "1/3", "2/3", 0.3756], ["Fe", "1b", 0, 0, 0.5], ["H", "2d", "1/3", "2/3", 0.0773], ["H", "6i", 0.1613, 0.8387, 0.6474]], "relaxed_in": "r²SCAN", "starting_structure": "a calculated one, made by putting other elements into a structure from the Materials Project or the Crystallography Open Database and relaxing it with the learned potential PET-OMat"}, "values": {"magnetic_order": "ferromagnetic", "kind_of_order_is_decided_in_this_method": false, "net_moment_μB_per_formula_unit": 7.0, "magnetisation_T": 0.74, "site_moments_μB": {"Eu": 6.73, "Fe": 0.03}, "spin_polarisation_at_fermi_level_percent": 99, "whole_band_gap_of_the_insulating_spin_eV": 2.29, "list_of_orders": [{"order": "parallel spins", "energy_meV_per_magnetic_atom": 0}, {"order": "spins opposed in none of the Eu–Eu pairs at 4.45 Å and all at 6.40 Å", "energy_meV_per_magnetic_atom": 2.6}, {"order": "spins opposed in 2/3 of the Eu–Eu pairs at 4.45 Å and none at 6.40 Å", "energy_meV_per_magnetic_atom": 8.2}, {"order": "spins opposed in 2/3 of the Eu–Eu pairs at 4.45 Å and half at 6.40 Å", "energy_meV_per_magnetic_atom": 8.7}]}, "ground_state": {"method": "r²SCAN", "program": "dft", "energy_above_hull_meV_per_atom": 0}, "notes_on_the_results": {"notes": ["By their coarse meshes of k-points, the list's energies can be several meV off.", "The magnetic order is undecided, since the lowest states are too close to rank with confidence. One of them has opposed spins and no net moment, and the values are for another.", "This is the lowest state found from ten collinear starts. The list's distances and energies, per Eu, are from rougher runs with fewer k-points, on the structure relaxed from parallel spins. With the full k-points, and relaxed only where that promised a gain, the best other state lies 2.8 meV per Eu higher. The list leaves out further states, from +9.1 up.", "It is a half-metal, with its gap in the minority spin. r²SCAN puts europium's filled 4f states too high, which often closes a gap, and then makes its magnetic order and spin polarisation unreliable. In that functional the crystal's electrons nearly fill whole bands, so the real one may well be a semiconductor."]}}